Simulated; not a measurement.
{"property": "XPS core-level shifts at a defect", "host": "silicon", "formula": "Si", "space_group": "Fd-3m", "defect": "B on a site of Si next to Pt on a site of Si", "symbol": "B_Si–Pt_Si(+1)", "charge": 1, "series": ["Core-level shifts of the host's atoms around a guest on a site of Si next to Pt on a site of Si in silicon"], "method": "Every value is calculated by DFT, and not measured, in the plane-wave PAW program VASP 6.6.1. The cell has 216 sites, on a lattice from r²SCAN in our DFT code, with one mean-value k-point, a cutoff of 320 eV and the PAW files B_GW, Pt and Si_GW. The start is the lowest state of this charge in an earlier search of many sites, shapes and spins, in r²SCAN and HSE06. Its relaxation is in the meta-GGA r²SCAN, as a closed shell. That state's bonds, charges and core levels are used to choose at most three atoms, within 5.5 Å of the defect. On that structure, r²SCAN, the screened hybrid HSE06 and the GGA PBEsol give each one's binding energy as the difference of two total energies (ΔSCF), without and with a whole core hole. Its electron leaves the cell, the valence electrons relax, and the atoms and the other core electrons are held. The hole has no spin, and there is no spin–orbit coupling. Such an energy holds a constant of the PAW file, so only its shift is given, from a reference in the same supercell. Our own code aligns each cell with the perfect one by its far atoms' core levels, and takes out the potential of a charged defect's images, as Kumagai and Oba's point charges (Phys. Rev. B 89, 195205) in the crystal's calculated static permittivity. The warm-ups start from neutral atoms' density, which in a charged cell draws a harmless warning from VASP's mixer (BRMIX).", "definitions": "A positive shift is to a higher binding energy. It's that between two peaks of one sample, with one Fermi level, in the limit of few defects. A defect that moves the Fermi level also moves all the peaks together, which isn't counted. A charged defect's own potential is counted, with no screening by free carriers or by a nearby defect of the other sign. The initial-state part is from the Kohn–Sham core level in the ground state, and the screening part is the rest, which is negative where the electrons screen the hole better than at the reference. The final state is the one that an SCF with a closed shell reached, and there are no satellites, widths or intensities. Few atoms lie beside a dilute defect, so a shift doesn't show that its peak could be seen. A small v is a vacancy.", "lab_check": "This method missed its lab check, whose mark was a mean miss of 25%. On 36 shifts of a host's atom with one or two known bonds changed, r²SCAN's mean miss was 0.63 eV, or 56% of the measured shifts' mean size (59% in HSE06 and 52% in PBEsol). Of the 34 that were measured at 0.3 eV or more, it gave 33 the right sign and 1 almost no shift, but it gave the smaller shift of Si–H in silicon the wrong sign. All are lines of O, C, Si, Ge or As, so no metal's line was checked, and none was measured at a lone defect in a bulk crystal. They are of the same bond at a surface, at an interface or in a film, where its strain, screening and charge differ. Our shift was too large in 13 of the 14 where our defect was charged (mostly O–H), and too small in 15 of the 22 where it was neutral. On 6 shifts between two forms of a guest, mostly in heavily doped or implanted samples, r²SCAN's mean miss was 2.55 eV (89%), with every sign right. Most of that miss is from two shifts in SiO₂ between forms of opposite charge, which it made about 2.5 times too large.", "known_error": "In our tests in r²SCAN, a cell about twice as large moved 35 shifts at 16 charged defects by a mean 0.02 eV (1.5% of their mean size) and at most 0.08, and 12 shifts at 6 neutral ones by a mean 0.04 eV (6%) and at most 0.15, at a deep defect in silicon. A cutoff of 600 eV with harder PAW files for the light elements moved 20 shifts by a mean 0.01 eV (0.7%). Like atoms' core levels in the perfect cells differ by up to 0.04 eV, and mostly by under 0.01, so a shift of under 0.1 eV means little. Searching 61 defects again, with three times the random moves, found a lower state at 7 of their 183 stable charges (4%).", "notes": ["Of the reference Pt_Si(0): In the search for starts, another spin was too close to this closed shell to tell which is lower.", "With one k-point, atoms that should be alike beside a deep defect in silicon can differ in their places and shifts, and the most shifted of them is the one given. ", "In our test on one pair of gas molecules, the frozen core of this PAW file for B made the B 1s shift 7% larger than all-electron ΔSCF's in PySCF.", "In our tests on a few gas molecules, the frozen core of this PAW file for Si made Si 2p shifts about 10% larger than all-electron ΔSCF's in PySCF with bonds to F or Cl, and about 20% with bonds to O."], "lines": [{"line": "B 1s", "atom": "B1", "which": "the defect's own B", "neighbours_in_r²SCAN": "3 Si at 2.08 to 2.09 Å and 1 Pt at 2.17 Å", "against": "the line of B_Si(-1) in the same crystal", "no_value": {"r²SCAN": "With the core hole, the far atoms feel about half of the usual charge or less, by a rough test of ours. So unless a filled defect level is only polarised, the valence band may have given the defect much of an electron, leaving a hole spread over the cell, whose energy this cell can't give."}}, {"line": "Pt 4f", "atom": "Pt2", "which": "the defect's own Pt", "neighbours_in_r²SCAN": "1 B at 2.17 Å and 3 Si at 2.38 to 2.39 Å", "against": "the line of Pt_Si(0) in the same crystal", "no_value": {"r²SCAN": "With the core hole, the far atoms feel about half of the usual charge or less, by a rough test of ours. So unless a filled defect level is only polarised, the valence band may have given the defect much of an electron, leaving a hole spread over the cell, whose energy this cell can't give."}}, {"line": "Si 2p", "atom": "Si6", "which": "the Si whose bonds the defect changes most, or one of several such, which is on or near a site of its own, 2.4 Å from the nearest part of the defect", "neighbours_in_r²SCAN": "1 Pt at 2.38 Å and 3 Si at 2.38 to 2.39 Å", "against": "the line of Si in the perfect crystal", "note": "With the hole the lowest empty level lies only 0.12 eV in r²SCAN and 0.07 eV in PBEsol above the highest filled one, at this k-point, and the far atoms feel only part of the charge that they do of a hole in the perfect crystal (75% in r²SCAN and 63% in PBEsol). So some charge may have fallen towards that hole, or another final state may lie close by, and this shift is less sure.", "shift_eV": {"r²SCAN": 0.62, "HSE06": 0.74, "PBEsol": 0.55}, "agreement_between_methods": "The three methods agree on the sign. They span 0.19 eV, or 30% of their mean size.", "parts_in_r²SCAN_eV": {"initial_state": 0.77, "screening": -0.15}, "alignment_and_images_included_in_r²SCAN_eV": 0.15, "reference_sites_in_r²SCAN": [{"neighbours": "4 Si at 2.36 Å"}]}], "structure_in_r²SCAN": {"shape": "One B lies on a 4-fold site of Si, with 3 Si at 2.08 to 2.09 Å and 1 Pt at 2.17 Å. One Pt lies 0.37 Å from a 4-fold site of Si, with 1 B at 2.17 Å and 3 Si at 2.38 to 2.39 Å. Those two atoms are 2.17 Å apart.", "largest_force_eV_per_Å": 0.02, "triplet_above_the_closed_shell_at_this_structure_and_k_point_eV": 0.51, "nearest_and_most_shifted_atoms": {"columns": "atom, x, y and z (Å from the defect's middle), and initial-state shift (eV; B 1s, Pt 4f and Si 2p) from its own site in the perfect crystal, or for one of the defect's own atoms from its reference", "rows": ["B1 -0.622 0.636 0.622 +1.24", "Pt2 0.622 -0.636 -0.622 +0.66", "Si3 0.721 1.750 1.751 +0.31", "Si4 -1.750 1.750 -0.720 +0.31", "Si5 -1.745 -0.715 1.746 +0.32", "Si6 2.119 0.461 -2.119 +0.77", "Si7 2.135 -2.131 0.469 +0.71", "Si8 -0.468 -2.132 -2.135 +0.71", "Si9 -0.525 3.212 3.212 +0.24", "Si10 -3.211 3.212 0.525 +0.24", "Si11 -3.208 0.525 3.209 +0.25", "Si12 2.148 3.213 0.537 +0.15", "Si13 -0.537 3.213 -2.148 +0.15", "Si14 -3.213 0.534 -2.147 +0.16", "Si15 2.147 0.534 3.213 +0.16", "Si16 -3.209 -2.147 0.534 +0.15", "Si17 3.527 -0.857 -3.526 +0.31", "Si18 0.854 -3.535 -3.534 +0.31", "Si19 3.534 -3.535 -0.853 +0.31"]}, "references": {"B_Si(-1)": "One B lies on a 4-fold site of Si, with 4 Si at 2.08 Å.", "Pt_Si(0)": "One Pt lies on a 4-fold site of Si, with 4 Si at 2.33 to 2.35 Å."}, "primitive_cell_Å": ["0.0000 2.7221 -2.7221", "-2.7221 -2.7221 0.0000", "0.0000 2.7221 2.7221"], "supercell_matrix": [[-3, -6, -3], [-3, 0, 3], [-3, 0, -3]], "nearest_image_Å": 16.3}, "run_times": ["r²SCAN relaxation in VASP, with core levels and a triplet's single point, 3 runs (216 atoms): 749 to 1,358 s each on 16 vCPUs (AMD EPYC, Intel Xeon).", "r²SCAN relaxation of the perfect cell in VASP, with core levels and Bader charges (216 atoms): 466 s on 16 vCPUs (AMD EPYC).", "r²SCAN single point in VASP, and its Bader charges in critic2 (216 atoms): 447 s on 16 vCPUs (Intel Xeon).", "r²SCAN single points without a core hole and with each, in VASP, from a semilocal warm-up, 4 runs (216 atoms): 386 to 2,018 s each on 16 vCPUs (AMD EPYC, Intel Xeon).", "HSE06 single point without a core hole, in VASP, from a semilocal warm-up, 2 runs (216 atoms): 1,251 to 1,350 s each on 16 vCPUs (AMD EPYC).", "HSE06 single point with a core hole, in VASP, from a semilocal warm-up, 2 runs (216 atoms): 870 to 1,412 s each on 16 vCPUs (AMD EPYC).", "PBEsol single points without a core hole and with each, in VASP, from a semilocal warm-up, 2 runs (216 atoms): 297 to 872 s each on 16 vCPUs (AMD EPYC).", "PBEsol single point without a core hole, in VASP, from a semilocal warm-up (216 atoms): 156 s on 16 vCPUs (AMD EPYC)."]}